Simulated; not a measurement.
{"formula": "Mg2NiAu", "space_group": "P4/mmm", "property": "optical response and colour of a metal", "method": {"name": "r²SCAN", "program": "dft", "known_error": "In our tests on 21 metals, its reflectance near 633 nm missed the measured one by 4 percentage points in the median, but by 19 to 28 in copper, TiN and AuAl₂, and in an earlier test by 38 in VN."}, "notes": ["The spectrum is that of independent particles, without local fields or spin–orbit coupling. The free electrons' damping isn't calculated, but taken as 0.1 eV. The transitions between bands are smeared by 0.1 eV, and their lifetimes, which would smooth peaks and dips, are left out.", "A reflectance is a flat surface's at normal incidence, and the colour is that of its mirror reflection in daylight. They and ε are means over polarisations. The film is free-standing and has that mean ε, and the sunlight is AM1.5G. The sphere is far smaller than the wavelength, and a value for a range is a mean over photon energy. The dip is the lowest clear local minimum from 390 to 750 nm, and its place is only rough.", "r²SCAN puts the filled d bands of Au too high, so any transitions from them begin too low, in a true metal by some tenths of an eV.", "The lowest plasmon is taken as the first energy at which ε₁ rises through zero with an ε₂ under 2, or under 5 if that zero is sharp. The strongest peak of energy loss can lie far higher. Over 8 eV ε₁ often grazes zero, so the plasmon can be many eV wide, and another zero could have counted. Its energy hasn't been tested against measurement."], "structure": {"cell": {"a": 4.305, "c": 3.376}, "sites": [["Mg", "2e", 0, 0.5, 0.5], ["Ni", "1a", 0, 0, 0], ["Au", "1c", 0.5, 0.5, 0]], "relaxed_in": "r²SCAN", "starting_structure": "a calculated one from the Alexandria database"}, "values": {"unscreened_plasma_energy_of_free_electrons_eV": 6.99, "polarisation_of_plasmon_and_onset": "none, as they are those of the mean ε", "lowest_plasmon_eV": 10.19, "interband_onset_eV": null, "reflectance_percent": {"450 nm": 70, "550 nm": 62, "633 nm": 56, "650 nm": 57}, "permittivity_at_633_nm": {"ε1": -3.9, "ε2": 17}, "dip_in_reflectance": {"wavelength_nm": 630, "reflectance_percent": 56}, "interband_ε2": {"0.5 eV": 39, "0.75 eV": 17, "1 eV": 14, "1.25 eV": 16, "1.5 eV": 19, "2 eV": 18, "3 eV": 9.2, "5 eV": 3.2}, "plasmonic_quality_−ε1/ε2_at_633_nm": 0.22, "colour_CIELAB": {"L*": 83, "a*": -2, "b*": -7, "C*": 7}, "sunlight_absorbed_by_an_opaque_piece_percent": 29, "daylight_through_a_10_nm_film_percent": 20, "width_of_hyperbolic_range_eV": 0.0, "absorption_of_a_small_sphere_in_water_um2_per_um3": {"400 to 700 nm": 14, "700 to 1350 nm": 5.1}, "mean_interband_ε2_from_800_to_2500_nm": 18}, "ground_state": {"method": "r²SCAN", "program": "dft", "energy_above_hull_meV_per_atom": 87, "magnetic_order": "none"}, "notes_on_the_results": {"notes": ["The free electrons' plasma energy is 6.99 eV (6.9 across c and 7.1 along c). With the transitions between bands, the lowest plasmon lies at 10.19 eV, where the mean ε₁ rises through zero and ε₂, with the free electrons' part, is 1.6.", "Up to 8 eV, the mean ε₂ of the transitions between bands has local peaks of 21 at 2.3 eV and 3.8 at 5.4 eV. It is already over 1 at 0.3 eV, the lowest energy that is looked at, so no onset is given. A clear window, in which it stays under 1 just above the plasmon, is looked for only where the plasmon lies under 5 eV.", "Between 0.5 and 5 eV, a small sphere of it in water absorbs with its most prominent peak at 4.49 eV, where its cross-section for each volume is 155 μm² per μm³ and ε is −3.0 + 2.8i for the polarisation that absorbs most. The sphere's plasmon needs ε₁ near −3.5 and a small ε₂."]}, "run_times": {"this_property": ["r²SCAN single point with independent-particle optics (4 atoms, 882 k-points, 441-point k-mesh for the optics, 55 bands, k·p interpolation between the k-points): 28 s on 4 vCPUs (Intel Xeon)."]}}